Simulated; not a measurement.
{"formula": "Y2VO4(AsO4)", "space_group": "I-4m2", "property": "effective masses", "method": {"name": "r²SCAN without spin–orbit coupling or phonons, as the bare bands' conductivity masses, averaged over each edge's carriers at 300 K", "program": "The DFT code and BoltzTraP2 26.3.1", "known_error": "We have no test on bands as narrow as its holes', whose masses depend strongly on the functional, and whose real carriers often hop as small polarons, while in our tests the electrons' masses of 12 semiconductors were 8% off HSE06's."}, "notes": ["A carrier's mass is the harmonic mean over directions.", "The distance to the next band is the least at one k-point, among the states within 0.1 eV of the edge.", "The remaining notes are on the crystal's structure and ground state.", "In our tests on thirteen oxides of pentavalent V, the gap in r²SCAN was from 13% narrower than the measured one to 30% wider, and more often wider."], "values": {"electron_mass_mₑ": 2.5, "electron_masses_by_direction_mₑ": {"in the ab plane": 2.3, "along c": 3.0}, "electron_density_of_states_mass_mₑ": 2.3, "effective_density_of_conduction_states_at_300_K_per_cm3": 8.8e+19, "conduction_bottom_at": "Γ", "distance_to_the_next_conduction_band_eV": 0.22, "hole_mass_mₑ": 3.9, "hole_masses_by_direction_mₑ": {"in the ab plane": 3.2, "along c": 6.9}, "hole_density_of_states_mass_mₑ": 5.7, "effective_density_of_valence_states_at_300_K_per_cm3": 3.4e+20, "valence_top_at": "Γ", "distance_to_the_next_valence_band_eV": 0.05}, "structure": {"cell": {"a": 7.099, "c": 6.291}, "sites": [["Y", "2a", 0, 0, 0], ["Y", "2c", 0, 0.5, 0.25], ["V", "2b", 0, 0, 0.5], ["As", "2d", 0, 0.5, 0.75], ["O", "8i", 0.1837, 0, 0.6747], ["O", "8i", 0.3187, 0, 0.0765]], "relaxed_in": "r²SCAN", "starting_structure": "a calculated one, made by putting other elements into a structure from the Materials Project or the Crystallography Open Database and relaxing it with the learned potential PET-OMat"}, "ground_state": {"method": "r²SCAN", "program": "dft", "energy_above_hull_meV_per_atom": 0, "magnetic_order": "none"}, "run_times": {"this_property": ["r²SCAN single point with band energies, 2 runs (12 atoms, 4×4×4 k-mesh): 9 s (bands at 1 k-point) and 13 s (bands at 40 k-points) on 4 vCPUs (AMD EPYC).", "r²SCAN single point with band energies, 4 runs (12 atoms, 4×4×4 k-mesh): from 10 s (bands at 121 k-points) to 18 s (bands at 320 k-points) on 16 vCPUs (AMD EPYC), summing to 55 s.", "BoltzTraP2, band interpolation and Boltzmann transport (12 atoms, 8 bands, 343 irreducible k-points): 7 s on 4 vCPUs (AMD EPYC).", "Together these used 17 vCPU-minutes."]}}